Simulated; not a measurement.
{"formula": "Ca2Pt3AuAl4", "space_group": "P-4m2", "property": "orbital make-up of the electronic states", "method": {"name": "r²SCAN, with Löwdin's projections of the states", "program": "our DFT code", "known_error": "In our tests on 61 crystals, our DFT code and VASP agreed within 0.05 eV on a centre and 1 point on a share nine times in ten, but another choice of orbitals often changes a share by 10 to 60% of itself, and typically moves a centre by 0.1 eV, or by 0.3 for an early metal's d and 0.7 for a metal's p."}, "notes": ["Our DFT code projects the states on free atoms' orbitals, made orthogonal by Löwdin's method, and our own script averages over energy, so counts and shares are approximate.", "A shell's centre is the mean energy of the middle 80% of its filled states, over all its element's atoms, and its marks are the means around their 10% and 90% points. Its count includes its share of the bonds, so a formally empty shell has one too.", "Energies are from the Fermi level, and states are counted down to −12 eV, or −17 for Al 3p. A shell may have gaps between its marks, so its centre is a mean and needn't be a level. Weight in a distant band can pull a mark far out, and the centre too.", "Densities of states are of both spins, and are converged to about 5%, except beside narrow peaks and in dips. Those at the Fermi level are averaged over about 0.1 eV, so beside a steep edge they take in its tail.", "The rest of the states lies in shells that aren't named, such as most elements' outer s, or in no orbital, as between the atoms. Most metals' empty p shells aren't projected on, so their neighbours' counts and shares take in part of that weight.", "The empty d shell of Ca is projected on for the shares, and not for the counts.", "The d shell of Ca is wide enough to take in part of the neighbours' states, so its weight at the Fermi level can be too high.", "These states are calculated without spin–orbit coupling, which would split Au 5d and Pt 5d."], "values": {"filled_shells": {"Pt 5d": {"electrons_per_atom": 9.2, "centre_eV": -3.84, "lower_mark_eV": -5.3, "upper_mark_eV": -2.5}, "Au 5d": {"electrons_per_atom": 9.6, "centre_eV": -5.68, "lower_mark_eV": -6.8, "upper_mark_eV": -3.8}, "Al 3p": {"electrons_per_atom": 2.3, "centre_eV": -3.49, "lower_mark_eV": -6.9, "upper_mark_eV": -0.4}}, "states_at_the_fermi_level_per_eV_per_atom": 0.48, "mean_states_per_eV_per_atom_in_ranges_from_the_fermi_level": {"−1.5 to 0 eV": 0.38, "−0.3 to 0 eV": 0.44, "0 to 0.3 eV": 0.52, "0 to 1.5 eV": 0.42}, "shares_at_the_fermi_level_percent": {"Al 3p": 45, "Ca 3d": 19, "Pt 5d": 16, "Au 5d": 2, "the rest": 18}, "states_at_the_fermi_level_per_eV_per_atom_of_its_element": {"Ca 3d": 0.46, "Pt 5d": 0.26, "Au 5d": 0.11, "Al 3p": 0.54}}, "structure": {"cell": {"a": 4.333, "c": 10.166}, "sites": [["Ca", "2g", 0, 0.5, 0.2476], ["Pt", "1a", 0, 0, 0], ["Pt", "2g", 0, 0.5, 0.629], ["Au", "1b", 0.5, 0.5, 0], ["Al", "1c", 0.5, 0.5, 0.5], ["Al", "1d", 0, 0, 0.5], ["Al", "2g", 0, 0.5, 0.871]], "relaxed_in": "r²SCAN", "starting_structure": "a calculated one from the Alexandria database"}, "ground_state": {"method": "r²SCAN", "program": "our DFT code", "energy_above_hull_meV_per_atom": 41, "magnetic_order": "none"}, "notes_on_the_results": {"notes": ["Within 1.5 eV of the Fermi level the density of states, per eV and atom and averaged over about 0.1 eV, is highest (0.53) at +0.20 eV. Within 1.5 eV of the Fermi level it is lowest (0.25) at the lower end of that range."]}, "run_times": {"this_property": ["Our DFT code, r²SCAN single point with density of states, 2 runs (10 atoms, 256 k-points, 1,575-point k-mesh for the density of states): 21 to 25 s each on 16 vCPUs (AMD EPYC).", "Of these, the runs added for the analysis of the shells (methods run: r²SCAN) used 6.7 vCPU-minutes.", "Of these, the runs added for the analysis of the Fermi level (methods run: r²SCAN) used 5.6 vCPU-minutes.", "A calculation may also rest on runs that weren't added for it."]}}